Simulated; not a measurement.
{"formula": "HgSe", "space_group": "F-43m", "property": "Seebeck coefficient against doping and temperature", "of": {"carriers": "electrons"}, "method": {"name": "Boltzmann equation at a constant relaxation time, on HSE06's bands with spin–orbit coupling, as our own script fitted them to its levels and r²SCAN's", "program": "The DFT code and BoltzTraP2 26.3.1", "known_error": "In our tests on five undoped semimetals at 300 K, it had the wrong sign in two, and missed the measured coefficients by 8 to 79 μV/K, while it gave another, Fe₂VAl, a false gap of about 1 eV. In later tests with the DFT code on ScAs and WSi₂, whose bands overlap by over 1 eV, it had the right signs, and missed their small coefficients by up to 7 μV/K. In our tests on 16 doped crystals with gaps under 1 eV in r²SCAN, it missed 66 measured coefficients by 20 μV/K in the median, and nine in ten by under 70."}, "notes": ["BoltzTraP2 interpolated the bands from 97 k-points that symmetry leaves distinct, and misses further points near the edges by about 1 meV.", "The undoped values hang on the gap, and the coefficient above all on the assumption that electrons and holes have the same relaxation time.", "Each mass is that of one parabolic band with as many electrons and the same conductivity or Seebeck coefficient. Those are of the electrons alone, and count the undoped crystal's own among them.", "While one sign of carrier conducts, the coefficient depends on how the relaxation time changes with energy, and not on its length. The second set of values has scattering in proportion to the density of states, which in doped crystals missed measurements by more, nearly always falling short, and sometimes had the wrong sign.", "Doping only moves the Fermi level in the static crystal's bands, which is crude at 10²¹ per cm³. Phonon drag and polarons are left out, and whether the crystal can be so doped or so heated isn't calculated.", "The remaining notes are on the crystal's structure and ground state.", "A real form can lie above another if it is made at high pressure or temperature. DFT can also misrank two forms, as r²SCAN puts rutile above anatase, and hcp Co above bcc."], "caution": "Some of these results are doubtful; see the notes after them.", "values": {"net_doping_per_cm3": [1e+18, 1e+19, 1e+20, 1e+21], "seebeck_coefficient_microvolt_per_K": {"300 K": [-77, -43, null, null], "600 K": [-66, -78, null, null], "900 K": [-57, -80, null, null]}, "seebeck_coefficient_with_scattering_by_density_of_states_microvolt_per_K": {"300 K": [-54, -9, null, null], "600 K": [-55, -25, null, null], "900 K": [-50, -35, null, null]}, "conductivity_over_relaxation_time_1e18_per_ohm_m_s": {"300 K": [0.78, 3.0, null, null], "600 K": [1.8, 3.1, null, null], "900 K": [3.0, 3.8, null, null]}, "undoped_seebeck_coefficient_microvolt_per_K": {"300 K": -64, "600 K": -59, "900 K": -53}, "undoped_seebeck_coefficient_with_scattering_by_density_of_states_microvolt_per_K": {"300 K": -67, "600 K": -58, "900 K": -52}, "undoped_conductivity_over_relaxation_time_1e18_per_ohm_m_s": {"300 K": 0.65, "600 K": 1.7, "900 K": 3.0}, "undoped_carriers_of_each_sign_per_cm3": {"300 K": 1.3e+18, "600 K": 4.4e+18, "900 K": 9.5e+18}, "fermi_level_above_the_conduction_band_bottom_eV": {"300 K": [0.09, 0.25, null, null], "600 K": [0.14, 0.24, null, null], "900 K": [0.2, 0.25, null, null]}, "conductivity_mass_in_electron_masses": {"300 K": [0.066, 0.093, null, null], "600 K": [0.084, 0.099, null, null], "900 K": [0.1, 0.11, null, null]}, "seebeck_mass_in_electron_masses": {"300 K": [0.054, 0.068, null, null], "600 K": [0.064, 0.072, null, null], "900 K": [0.075, 0.08, null, null]}, "highest_power_factor_over_relaxation_time_1e10_W_per_m_K2_s": {"300 K": 0.67, "600 K": 2.0, "900 K": 4.0}, "doping_at_that_power_factor_per_cm3": {"300 K": 4e+18, "600 K": 2e+19, "900 K": 5e+19}, "seebeck_coefficient_at_that_power_factor_microvolt_per_K": {"300 K": -68, "600 K": -66, "900 K": -67}, "gap_of_these_bands_eV": 0.0}, "structure": {"cell": {"a": 6.144}, "sites": [["Hg", "4a", 0, 0, 0], ["Se", "4c", 0.25, 0.25, 0.25]], "relaxed_in": "r²SCAN+rVV10", "starting_structure": "a measured one from the Crystallography Open Database"}, "ground_state": {"method": "r²SCAN+rVV10", "program": "dft", "energy_above_hull_meV_per_atom": 24, "magnetic_order": "none"}, "notes_on_the_results": {"notes": ["The bands are r²SCAN's, corrected by a fit to HSE06's own levels at 58 k-points. Near the edges the fit misses a point that is left out of it by about 8 meV, on average.", "The bands have next to no gap or overlap, against next to no gap or overlap in r²SCAN with spin–orbit coupling. A narrow gap or an overlap can change much with the method, and these results with it.", "Within 0.3 eV of their bottom, the conduction bands have minima at Γ (one valley).", "If the real crystal has a gap, even HSE06 may leave it too narrow or closed, since the structure was relaxed without one, which can move the bonds that set it.", "The undoped crystal's own electrons and holes change the coefficient by 10 μV/K or more up to 10¹⁸ per cm³ at 300 K, up to 10¹⁸ at 600 K and up to 10¹⁹ at 900 K, and the second set's often at heavier doping and lower temperature too. Those values hang on the gap, and on giving electrons and holes the same relaxation time.", "A null Seebeck coefficient at one doping is where the Fermi level would lie over 0.5 eV beyond the gap, which wasn't calculated.", "The highest power factor is sought among the dopings of 10¹⁷ to 10²¹ per cm³ that give the coefficient the carriers' own sign, and leave the Fermi level within 0.5 eV of the gap. At 300, 600 and 900 K its coefficient is under 100 μV/K in size, so the carriers' own conduction of heat would leave a poor thermoelectric.", "The remaining notes are on the crystal's structure and ground state.", "The crystal lies 24 meV per atom above another structure of this formula, one from the Materials Project in space group P3_221.", "The ground state's bands, in r²SCAN+rVV10, touch or overlap only slightly, and that functional can close a real gap."]}, "run_times": {"this_property": ["r²SCAN single point, 2 runs (2 atoms): 1 s (6×6×6 k-mesh) and 4 s (15×15×15 k-mesh) on 4 vCPUs (Intel Xeon).", "r²SCAN single point with band energies, 3 runs (2 atoms, 9×9×9 k-mesh): from 2 s (bands at 2 k-points) to 8 s (bands at 413 k-points) on 4 vCPUs (Intel Xeon), summing to 15 s.", "r²SCAN+SOC single point with band energies, 6 runs (2 atoms, 1,024 k-points): from 14 s (bands at 5 k-points) to 20 s (bands at 26 k-points) on 4 vCPUs (AMD EPYC), summing to 1.8 min.", "Gaussian-process model of a hybrid's correction to the bands, 3 runs: 1 s each on 4 vCPUs (Intel Xeon), summing to 3 s.", "HSE06+SOC single point with band energies, 2 runs (2 atoms, 5×5×5 k-mesh, light settings): 83 s (bands at 20 k-points) and 2.0 min (bands at 28 k-points) on 16 vCPUs (AMD EPYC).", "BoltzTraP2, band interpolation and Boltzmann transport (2 atoms, 8 bands, 97 irreducible k-points): 17 s on 4 vCPUs (Intel Xeon).", "BoltzTraP2, band interpolation and search for valleys (2 atoms, 8 bands, 97 irreducible k-points): 25 s on 4 vCPUs (Intel Xeon).", "Together these used 66 vCPU-minutes."]}}